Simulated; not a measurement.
{"formula": "CuGaSe2", "space_group": "I-42d", "property": "relaxed structure and ground state", "method": {"name": "AM05", "program": "VASP 6.6.1", "in_general": "The crystal is relaxed with density functional theory in VASP, a plane-wave PAW code, using AM05, a GGA functional, with spin. DFT starts from a learned potential's guess (PET-MAD or PET-OMat) where that lies near the starting structure, and from the starting structure too where the guess goes far. A few collinear magnetic orders are tried wherever a moment survives, and the relaxation keeps the starting symmetry unless such an order lowers it. All this is at 0 K, for perfectly ordered crystals, without zero-point energy, spin–orbit coupling, a Hubbard U or long-range dispersion forces. VASP gives the energies, forces and stresses, and our own optimiser moves the atoms and the cell, with the stress corrected for the finite cutoff."}, "values": {"volume_Å3_per_atom": 21.64, "density_g_per_cm3": 5.59, "formation_energy_eV_per_atom": -0.459, "band_gap_eV": 0.16, "least_direct_gap_eV": 0.16, "magnetic_order": "none"}, "structure": {"cell": {"a": 5.585, "c": 11.099}, "sites": [["Cu", "4a", 0, 0, 0], ["Ga", "4b", 0, 0, 0.5], ["Se", "8d", 0.2426, 0.25, 0.125]], "relaxed_in": "AM05", "starting_structure": "a measured one from the Crystallography Open Database", "before_relaxation": {"space_group": "I-42d", "cell": {"a": 5.619, "c": 11.026}, "sites": [["Cu", "4a", 0, 0, 0], ["Ga", "4b", 0, 0, 0.5], ["Se", "8d", 0.2506, 0.25, 0.125]]}}, "measured": ["Measured at 293 K: a = 5.619 Å and c = 11.026 Å (Souilah et al., Journal of Solid State Chemistry, 2010; COD 1563485). The relaxed volume is 0.6% smaller. In the measured cell, the relaxed fractional coordinates put every atom within 0.05 Å of its measured place."], "notes_on_the_results": {"notes": ["Relaxed CuGaSe₂: space group I-42d, 8 atoms in the primitive cell, 21.64 Å³ per atom, 5.59 g/cm³", "Neighbours: Cu has 4 Se at 2.39 Å [CuSe₄ tetrahedron]. Ga has 4 Se at 2.44 Å [GaSe₄ tetrahedron]. Se has 2 Cu at 2.39 Å and 2 Ga at 2.44 Å. The shortest Cu–Cu distance is 3.94 Å, Cu–Ga 3.94 Å and Ga–Ga 3.94 Å.", "Formation energy: −0.459 eV per atom, from fcc Cu (space group Fm-3m), α-Ga (space group Cmce) and trigonal Se (space group P3_121).", "Magnetism: no moments survive from a start with parallel spins.", "Band gap (AM05): 0.16 eV, direct, at Γ."]}, "run_times": {"this_calculation": ["VASP, AM05 single point, 3 runs (8 atoms): from 23 s (32 k-points, spin-polarised, light settings) to 46 s (128 k-points) on 16 vCPUs (AMD EPYC), summing to 1.8 min.", "The learned potential PET-OMat, finite-difference Hessian to precondition DFT's relaxation (8 atoms): 10 s on 4 vCPUs (AMD EPYC).", "VASP, AM05 relaxation (8 atoms, 75 k-points, 3 steps): 56 s on 16 vCPUs (AMD EPYC).", "VASP, AM05 single point with band energies (8 atoms, 147 k-points, bands at 96 k-points): 45 s on 16 vCPUs (AMD EPYC).", "Together these used 56 vCPU-minutes."]}}